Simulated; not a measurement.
{"formula": "V2Ni6Rh", "space_group": "C2/m", "property": "plasma frequency and Fermi velocity", "method": {"name": "r²SCAN", "program": "The DFT code and BoltzTraP2 26.3.1", "known_error": "In our tests on 28 metals, its plasma frequencies missed the measured ones by 13% in the median and were mostly too high, most of all in the magnets Fe and FeSn, at 1.7 and 2.6 times the measured."}, "notes": ["BoltzTraP2 interpolated the bands from 1528 irreducible k-points. The sums over the Fermi surface are at 300 K, without spin–orbit coupling. The plasma frequency is Drude's, unscreened. All electrons are taken to have one mean free path λ, which isn't calculated. Correlations that make electrons heavier are left out."], "structure": {"cell": {"a": 8.088, "b": 3.51, "c": 7.574, "beta": 109.89}, "sites": [["V", "4i", 0.3266, 0, 0.7685], ["Ni", "4i", 0.0002, 0, 0.3368], ["Ni", "4i", 0.3324, 0, 0.1145], ["Ni", "4i", 0.334, 0, 0.4466], ["Rh", "2a", 0, 0, 0]], "relaxed_in": "r²SCAN", "starting_structure": "a calculated one from the Alexandria database"}, "values": {"plasma_frequency_eV": 2.84, "rms_fermi_velocity_1e5_m_per_s": 1.89, "resistivity_times_mean_free_path_1e-16_ohm_m2": 12.8, "lowest_plasma_frequency_eV": 2.58, "highest_plasma_frequency_eV": 3.2, "resistivity_times_mean_free_path_along_best_axis_1e-16_ohm_m2": 10.0, "resistivity_times_mean_free_path_along_worst_axis_1e-16_ohm_m2": 16.0}, "ground_state": {"method": "r²SCAN", "program": "dft", "energy_above_hull_meV_per_atom": 34, "magnetic_order": "none"}, "notes_on_the_results": {"notes": ["The plasma frequency is 3.20 eV along c, 2.69 along b and 2.58 normal to the bc plane, with a root mean square of 2.84. On their own k-mesh, these sums have 0.97 states per eV and atom at the Fermi level.", "The resistivity times λ is 10.0 × 10⁻¹⁶ Ω m² at 3° from c, 13.8 along b and 16.0 at 3° from the normal to the bc plane, with a harmonic mean of 12.8."]}, "run_times": {"this_property": ["r²SCAN single point with band energies, 6 runs (9 atoms, 480 k-points): from 15 s (bands at 320 k-points) to 19 s (bands at 614 k-points) on 16 vCPUs (AMD EPYC), summing to 1.7 min.", "BoltzTraP2, band interpolation and Boltzmann transport, 3 runs (9 atoms, 9 bands): from 6 s (198 irreducible k-points) to 13 s (1,528 irreducible k-points) on 4 vCPUs (AMD EPYC), summing to 26 s.", "Together these used 29 vCPU-minutes."]}}